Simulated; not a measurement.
{"formula": "GaAs", "space_group": "F-43m", "property": "sound speeds, the Debye temperature, and rough estimates of the thermal conductivity", "method": {"name": "Christoffel's equation for sound, starting from the crystal as relaxed in BLYP", "program": "dft", "run_in": "BLYP", "by_quantity": ["Debye temperature, longitudinal speed of sound, transverse speed of sound: BLYP, from the elastic constants"], "in_general": "The elastic constants, from strained cells in the ground state's own method, give the speeds and the Debye temperature. Cahill's model gives the conductivity of a glass, and Slack's formula a rough one for the crystal, with no scattering calculated and the anharmonicity guessed from Poisson's ratio. In our test on 51 measured crystals, with r²SCAN's elastic constants, Slack's was typically off by a factor of 2.6, either way. The ground state's own program gives the stresses. Our own scripts fit the elastic constants to them, and apply the published formulas."}, "values": {"longitudinal_sound_speed_of_a_polycrystal_in_km/s": 4.57, "shear_sound_speed_of_a_polycrystal_in_km/s": 2.8, "Debye_mean_of_the_sound_speeds_in_km/s": 3.08, "highest_sound_speed_in_any_direction_in_km/s": 4.83, "lowest_sound_speed_in_any_direction_in_km/s": 2.39, "acoustic_impedance_of_a_polycrystal_in_MRayl": 21.8, "Debye_temperature_from_the_elastic_constants_in_K": 313, "least_lattice_thermal_conductivity_at_300_K_by_Cahill's_model_in_W/(m_K)": 0.62, "lattice_thermal_conductivity_at_300_K_by_Slack's_formula_in_W/(m_K)": null}, "structure": {"cell": {"a": 5.859}, "sites": [["Ga", "4a", 0, 0, 0], ["As", "4c", 0.25, 0.25, 0.25]], "relaxed_in": "BLYP", "starting_structure": "a measured one from the Crystallography Open Database"}, "notes_on_the_results": {"notes": ["Sound, from the elastic constants by the DFT code's BLYP: in a polycrystal 4.57 km/s lengthwise and 2.80 in shear, from a bulk modulus of 49.5 GPa, a shear modulus of 37.6 GPa and a density of 4.78 g/cm³. Its acoustic impedance is 21.8 MRayl.", "The three waves' speeds in km/s are 4.24, 3.12 and 3.12 along a. Over all directions they range from 2.39 to 4.83.", "Debye temperature: 313 K, from a mean speed of 3.08 km/s, which is over the single crystal's directions and weights the slowest waves most.", "Cahill's model gives 0.62 W/(m K) at 300 K for the conductivity that its lattice would have as a glass, which is roughly the least that it could have.", "In BLYP it is a metal, whose electrons carry and scatter heat, so Slack's estimate is left out."]}, "run_times": {"this_calculation": ["BLYP relaxation in a fixed cell for the elastic constants, 2 runs (2 atoms, 20×20×20 k-mesh, 3 steps): 17 to 42 s each on 16 vCPUs (Intel Xeon)."]}}